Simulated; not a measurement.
{"material": "amorphous Si₆₆Y₂₇Mg₇ oxynitride with 30% N", "family": "silicate glasses and oxynitrides", "design": {"base": "Si", "second": "Mg", "second_percent": 7, "third": "Y", "third_percent": 27, "fourth": null, "fourth_percent": 0, "nitrogen": 30}, "nominal_atomic_percent": {"Mg": 2.73, "N": 18.29, "O": 42.67, "Si": 25.77, "Y": 10.54}, "method": "One cell of this glass, which learned potentials quenched from the melt and DFT then relaxed. One cell's values scatter about the glass's. Springs kept the hot anions from pairing. So fast a quench leaves more disorder than a real glass has, and the composition may really crystallise or unmix. VASP then calculated the cells in r²SCAN+rVV10 at one k-point, without spin. A cell counts as relaxed if no force is over 0.15 eV/Å. A learned potential proposes how the ions follow a strain or a field, and directions in which it slides are pinned. That can leave one cell's modulus a fifth too high. The moduli are Voigt's averages, an upper bound. Neighbours are counted within 1.32 times the cation's usual distance to its three nearest anions, and their means are over the cations. The mean bond length averages each kind of bond's median. The formation energy is from the elements' crystals and molecules, whose runs had their own cutoff and k-meshes, with no correction. The electrons' responses are plain r²SCAN's. The spectrum is of independent electrons on a finer mesh, with the empty bands raised by HSE06's shift. Tauc's line is fitted where α is 30,000 to 200,000 per cm, and no gap is given where it ends well below the cells' lowest transitions. The index is at 633 nm, from ε∞ in a finite field, with that spectrum's dispersion.", "check_against_measurements": {"summary": "Against measurements on dense films and bulk glasses of oxides and oxynitrides, this method's mean error, and its root-mean-square error in a change, were: density 1% low and 5% (45 cases); Young's modulus 18% low and 21% (29 cases); index 1% high and 3% (34 cases); dielectric constant κ 3% low and 37% (76 cases); Tauc gap 13% low and 23% (31 cases, and 1 with no value). Over amorphous materials of all sorts, they were 1% high and 2% for 50 bond lengths, and 1% high and 13% for 53 coordination numbers. No formation energy or thermal conductivity was compared.", "properties": {"density": {"bar": "met", "least_change_taken_as_resolved": "12%"}, "Young's modulus": {"bar": "missed, with an error in a change of 21% (23% among films), against a bar of 11% and 64% for predicting no change", "least_change_taken_as_resolved": "26%"}, "refractive index": {"bar": "missed, with an error in a change of 4.1% among films, against a bar of 3.5% and 19% for predicting no change", "least_change_taken_as_resolved": "7%"}, "dielectric constant κ": {"bar": "missed, with an error in a change of 37% (45% among films), against a bar of 15% and 90% for predicting no change", "least_change_taken_as_resolved": "45%"}, "Tauc gap": {"bar": "missed, with an error in a change of 23%, against a bar of 9% and 39% for predicting no change", "least_change_taken_as_resolved": "26%"}, "mean bond length": {"bar": "missed, with an error in a change of 2.7% among films, against a bar of 2% and 22% for predicting no change", "least_change_taken_as_resolved": "4%"}, "mean coordination number": {"bar": "missed, with an error in a change of 13% (15% among films), against a bar of 10% and 69% for predicting no change", "least_change_taken_as_resolved": "17%"}}}, "atoms_in_the_cell": {"Mg": 3, "N": 18, "O": 43, "Si": 26, "Y": 10}, "density_g_per_cm3": 3.498, "youngs_modulus_gpa": 120.229, "mean_coordination": 4.692, "mean_bond_length_angstrom": 1.94, "formation_energy_ev_per_atom": -2.608, "static_dielectric_constant": 9.995, "refractive_index": 1.816, "tauc_gap_ev": 4.814, "bulk_modulus_gpa": 93.688, "shear_modulus_gpa": 46.741, "electronic_dielectric_constant": 3.223, "hse06_gap_between_levels_at_gamma_ev": 4.827, "failures": [], "structure_from_the_learned_potential": {"cubic_cell_side_angstrom": 10.819, "positions_angstrom": {"Mg": [[9.114, 1.911, 5.251], [0.967, 1.714, 3.559], [7.898, 7.875, 3.176]], "N": [[3.591, 9.89, 2.965], [1.352, 2.686, 1.764], [5.87, 4.522, 2.138], [1.914, 1.479, 7.387], [10.542, 7.118, 0.99], [6.966, 2.638, 4.125], [7.853, 2.544, 9.548], [6.579, 5.64, 10.394], [1.701, 5.903, 1.934], [10.511, 3.031, 8.385], [4.826, 1.727, 2.545], [9.063, 4.937, 8.826], [2.212, 2.155, 10.115], [0.835, 8.383, 3.328], [0.733, 4.687, 10.557], [3.94, 3.24, 8.15], [8.942, 9.148, 10.289], [9.223, 9.566, 7.388]], "O": [[7.616, 6.677, 1.717], [5.264, 9.224, 9.696], [9.218, 8.586, 4.562], [7.097, 1.606, 1.124], [0.475, 8.953, 8.869], [10.291, 3.251, 4.122], [7.607, 7.142, 8.453], [5.579, 2.28, 6.273], [2.665, 8.584, 7.925], [3.348, 7.407, 3.738], [2.27, 9.483, 5.237], [6.89, 0.095, 8.031], [2.746, 9.887, 10.175], [2.766, 6.361, 6.506], [6.497, 4.693, 7.953], [2.76, 1.451, 4.341], [10.542, 0.477, 8.985], [9.038, 5.218, 5.598], [0.26, 7.434, 6.384], [9.665, 2.086, 0.807], [8.254, 4.07, 1.051], [10.429, 1.056, 6.394], [4.599, 8.148, 6.126], [9.234, 9.109, 2.193], [4.546, 3.954, 4.289], [6.002, 8.499, 3.783], [4.076, 0.634, 8.566], [10.604, 0.099, 3.792], [4.874, 0.768, 0.009], [0.483, 9.695, 0.721], [0.909, 4.919, 5.549], [3.395, 4.431, 0.463], [6.002, 10.081, 1.789], [6.781, 6.628, 5.341], [4.481, 6.789, 8.44], [10.332, 5.815, 3.433], [0.881, 5.556, 8.099], [5.2, 0.33, 4.708], [7.033, 8.95, 6.196], [7.69, 0.52, 5.59], [2.034, 7.234, 10.21], [8.21, 2.908, 6.875], [4.909, 7.701, 1.492]], "Si": [[5.985, 8.039, 5.368], [4.981, 8.958, 2.493], [10.766, 4.6, 9.01], [3.978, 0.643, 3.626], [8.799, 3.256, 8.358], [10.228, 9.379, 3.534], [0.287, 1.599, 7.757], [1.12, 6.273, 0.36], [8.18, 2.52, 0.349], [7.746, 10.256, 6.895], [2.965, 1.944, 8.645], [1.979, 8.656, 9.432], [7.482, 5.598, 8.942], [2.497, 8.765, 3.833], [9.998, 8.761, 0.737], [4.275, 10.429, 9.825], [7.038, 5.246, 1.181], [6.356, 1.4, 5.116], [9.793, 9.748, 8.971], [2.12, 3.408, 0.417], [10.313, 4.779, 4.741], [3.696, 7.474, 7.269], [0.503, 6.9, 2.575], [5.608, 3.225, 3.179], [5.715, 0.841, 1.389], [1.178, 6.145, 6.627]], "Y": [[3.381, 2.93, 5.978], [10.42, 4.035, 1.777], [3.925, 5.802, 2.408], [4.538, 4.967, 9.426], [6.87, 4.39, 5.757], [0.638, 0.937, 0.298], [6.001, 1.974, 8.4], [8.809, 7.415, 6.519], [0.781, 9.786, 6.593], [6.807, 8.038, 10.461]]}}, "structure_relaxed_by_dft": {"cubic_cell_side_angstrom": 10.77, "positions_angstrom": {"Mg": [[9.046, 1.935, 5.244], [0.989, 1.735, 3.596], [7.813, 8.049, 3.033]], "N": [[3.535, 9.859, 2.903], [1.392, 2.636, 1.785], [5.89, 4.511, 2.125], [1.894, 1.481, 7.318], [10.464, 6.953, 0.996], [6.938, 2.637, 4.112], [7.814, 2.463, 9.531], [6.566, 5.617, 10.355], [1.702, 5.826, 1.967], [10.462, 3.002, 8.334], [4.819, 1.714, 2.509], [9.009, 4.875, 8.842], [2.171, 2.102, 10.073], [0.855, 8.344, 3.258], [0.779, 4.601, 10.516], [3.875, 3.278, 8.12], [8.854, 9.052, 10.199], [9.145, 9.535, 7.304]], "O": [[7.614, 6.686, 1.716], [5.17, 9.224, 9.638], [9.148, 8.61, 4.423], [7.165, 1.552, 1.214], [0.38, 8.801, 8.728], [10.283, 3.23, 4.16], [7.578, 7.09, 8.353], [5.502, 2.266, 6.221], [2.631, 8.673, 8.109], [3.373, 7.387, 3.741], [2.26, 9.454, 5.209], [6.784, 0.084, 7.946], [2.702, 10.009, 10.247], [2.769, 6.445, 6.64], [6.452, 4.63, 7.945], [2.775, 1.464, 4.34], [10.526, 0.426, 8.943], [9.007, 5.177, 5.628], [0.246, 7.414, 6.284], [9.705, 2.035, 0.78], [8.263, 4.036, 1.05], [10.366, 1.035, 6.337], [4.541, 8.239, 6.21], [9.327, 9.14, 2.039], [4.509, 3.957, 4.228], [5.916, 8.453, 3.76], [4.03, 0.666, 8.495], [10.632, 0.133, 3.609], [4.968, 0.838, 10.713], [0.634, 9.309, 0.316], [0.972, 4.908, 5.577], [3.408, 4.371, 0.475], [5.972, 10.003, 1.755], [6.618, 6.566, 5.367], [4.55, 6.859, 8.505], [10.306, 5.774, 3.48], [0.814, 5.578, 8.102], [5.187, 0.293, 4.655], [6.999, 8.906, 6.089], [7.652, 0.525, 5.532], [2.029, 7.2, 10.223], [8.14, 2.864, 6.869], [4.866, 7.634, 1.449]], "Si": [[5.867, 8.004, 5.363], [4.911, 8.892, 2.456], [10.707, 4.553, 8.992], [3.961, 0.642, 3.593], [8.748, 3.206, 8.348], [10.229, 9.362, 3.444], [0.274, 1.572, 7.708], [1.153, 6.176, 0.382], [8.199, 2.465, 0.366], [7.674, 10.21, 6.824], [2.915, 1.961, 8.586], [1.761, 8.739, 9.677], [7.453, 5.563, 8.901], [2.486, 8.73, 3.813], [9.948, 8.556, 0.607], [4.225, 10.455, 9.774], [7.057, 5.24, 1.178], [6.309, 1.391, 5.08], [9.705, 9.668, 8.881], [2.119, 3.361, 0.416], [10.304, 4.754, 4.788], [3.668, 7.6, 7.421], [0.498, 6.825, 2.584], [5.605, 3.212, 3.142], [5.741, 0.835, 1.373], [1.187, 6.172, 6.651]], "Y": [[3.325, 2.982, 5.941], [10.401, 3.985, 1.801], [3.929, 5.731, 2.444], [4.508, 4.986, 9.402], [6.805, 4.377, 5.748], [0.746, 0.819, 0.377], [5.954, 1.987, 8.359], [8.742, 7.398, 6.412], [0.846, 9.744, 6.639], [6.68, 7.996, 10.342]]}}, "run_times": ["melt and quench on the learned potential PET-MAD-S 1.6 (with VASP's single points, to correct its pressure), 6 runs (100 to 105 atoms): 8,613 to 8,938 s each on 4 vCPUs (AMD EPYC).", "r²SCAN+rVV10 relaxation in VASP, 6 runs (100 to 105 atoms): 215 to 1,103 s each on 16 vCPUs (AMD EPYC, Intel Xeon).", "r²SCAN response to a field in VASP, 4 runs (100 to 103 atoms): 1,308 to 2,263 s each on 16 vCPUs (AMD EPYC).", "r²SCAN+rVV10 force constants in VASP, 4 runs (100 to 103 atoms): 480 to 881 s each on 16 vCPUs (AMD EPYC, Intel Xeon).", "r²SCAN+rVV10 elastic constants in VASP, 6 runs (100 to 105 atoms): 691 to 967 s each on 16 vCPUs (AMD EPYC, Intel Xeon).", "HSE06 levels in VASP, 4 runs (100 to 103 atoms): 180 to 360 s each on 16 vCPUs (AMD EPYC, Intel Xeon).", "r²SCAN optical spectrum in VASP, 4 runs (100 to 103 atoms): 460 to 747 s each on 16 vCPUs (AMD EPYC, Intel Xeon)."]}